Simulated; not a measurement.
{"formula": "Hg3VO2F6", "space_group": "C2/m", "property": "orbital make-up of the electronic states", "method": {"name": "r²SCAN+U+rVV10 (U = 1 eV on V), with Löwdin's projections of the states", "program": "our DFT code", "known_error": "In our tests on eleven compounds of Cr to Ni, VASP's U, which acts on other orbitals than our DFT code's, gave the d states 1 to 9 points more of the valence edge, in one made the lowest empty state another band's, and moved the d states' centre up by up to 0.4 eV and the anion's p down by up to 0.6 in the five where those were compared, while another choice of orbitals often changes a share by 10 to 60% of itself."}, "notes": ["Our DFT code projects the states on free atoms' orbitals, made orthogonal by Löwdin's method, and our own script averages over energy, so counts and shares are approximate.", "A shell's centre is the mean energy of the middle 80% of its filled states, over all its element's atoms, and its marks are the means around their 10% and 90% points. Its count includes its share of the bonds, so a formally empty shell has one too.", "What a shell has below the lowest energy that is counted, as in the 2s bands of N, O and F, is left out, so its count can be short.", "Energies are from the valence-band top, and states are counted down to −12 eV, or −17 for Hg 5d. A shell may have gaps between its marks, so its centre is a mean and needn't be a level. Weight in a distant band can pull a mark far out, and the centre too.", "The U lowers the filled states of the shell that it acts on and raises the empty ones, so these figures depend on its size.", "The shares of the highest filled and the lowest empty state are means over any states that are degenerate with them. Those within 0.3 eV can differ, since a flatter band nearby can outweigh that state.", "These states are calculated without spin–orbit coupling, which would split Hg 5d.", "The remaining notes are on the crystal's structure and ground state.", "In our tests on five chlorides and bromides, the gap in r²SCAN with a U was up to 1.5 eV too narrow. We have tested no fluoride, whose gap may be several eV too narrow.", "r²SCAN+U+rVV10 can choose the wrong magnetic order, or give one to a crystal that really has none.", "A U can give moments to a compound with one d electron that really has none, as it does the metal SrVO₃, and VO₂, whose ions really pair."], "caution": "Some of these results are doubtful; see the notes after them.", "structure": {"cell": {"a": 12.231, "b": 6.838, "c": 4.522, "beta": 106.14}, "sites": [["Hg", "2a", 0, 0, 0], ["Hg", "4e", 0.25, 0.25, 0], ["V", "2d", 0, 0.5, 0.5], ["O", "4i", 0.1696, 0, 0.0695], ["F", "4i", 0.4099, 0, 0.0948], ["F", "8j", 0.0926, 0.3023, 0.4285]], "relaxed_in": "r²SCAN+U+rVV10 (U = 1 eV on V)", "starting_structure": "a calculated one from the Alexandria database"}, "values": {"filled_shells": {"Hg 5d": {"electrons_per_atom": 9.7, "centre_eV": -5.8, "lower_mark_eV": -7.3, "upper_mark_eV": -3.6}, "V 3d": {"electrons_per_atom": 2.7, "centre_eV": -4.1, "lower_mark_eV": -6.2, "upper_mark_eV": -0.1}, "O 2p": {"electrons_per_atom": 5.1, "centre_eV": -3.9, "lower_mark_eV": -8.1, "upper_mark_eV": -1.5}, "F 2p": {"electrons_per_atom": 5.6, "centre_eV": -4.15, "lower_mark_eV": -5.9, "upper_mark_eV": -2.7}}, "shares_within_0.3_eV_of_the_valence_band_top_percent": {"V 3d": 66, "F 2p": 27, "O 2p": 2, "Hg 5d": 2, "the rest": 3}, "shares_within_0.3_eV_of_the_conduction_band_bottom_percent": {"O 2p": 10, "Hg 5d": 8, "F 2p": 4, "V 3d": 1, "the rest": 77}, "shares_of_the_highest_filled_state_percent": {"V 3d": 61, "F 2p": 30, "O 2p": 3, "Hg 5d": 3, "the rest": 2}, "shares_of_the_lowest_empty_state_percent": {"O 2p": 10, "Hg 5d": 9, "F 2p": 2, "the rest": 79}, "other_spins_edge_below_the_valence_band_top_eV": 1.06, "other_spins_edge_above_the_conduction_band_bottom_eV": 0.03, "top_and_bottom_have_opposite_spins": true}, "ground_state": {"method": "r²SCAN+U+rVV10", "program": "our DFT code", "energy_above_hull_meV_per_atom": 25, "magnetic_order": "ferromagnetic", "kind_of_order_is_decided_in_this_method": false}, "notes_on_the_results": {"notes": ["The rest of the states lies in shells that aren't named, such as most elements' outer s, or in no orbital, as between the atoms. At the conduction-band bottom it is so large that the named shells are a poor description. Most metals' empty p shells aren't projected on, so their neighbours' counts and shares take in part of that weight.", "The remaining notes are on the crystal's structure and ground state.", "The crystal lies 25 meV per atom above another structure of this formula, one from our own calculations in space group R-3m.", "The magnetic order is undecided, since the lowest states are too close to rank with confidence.", "The electrons with a U may settle in several states, and this is the lowest that a search found in this cell."]}, "run_times": {"this_property": ["Our DFT code, r²SCAN+U+rVV10 single point with density of states (12 atoms, 175 k-points, 1,300-point k-mesh for the density of states, spin-polarised): 2.4 min on 16 vCPUs (Intel Xeon)."]}}